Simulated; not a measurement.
{"formula": "YPt2Ge", "space_group": "Pnma", "property": "electric field gradients and quadrupole couplings", "method": {"name": "r²SCAN", "program": "dft", "known_error": "These runs use's own PAW data, which differ from the ground state's."}, "notes": ["The gradients are for atoms at rest. Vzz is the tensor's principal value of largest size. A coupling is the size of eQVzz/h, for the isotope's tabulated quadrupole moment Q (Stone, IAEA, INDC(NDS)-0833, 2021).", "Spin–orbit coupling is left out, which can move the gradients at and beside Pt. In our tests it moved some heavy elements' by next to nothing, and Bi's in Bi₂Se₃ by over half.", "We haven't compared a gradient at Pt with measurement, so the known error doesn't cover it."], "caution": "Some of these results are doubtful; see the notes after them.", "values": {"sites": {"Y": {"Vzz_1e21_V_per_m2": -5.23, "asymmetry": 0.33}, "Pt": {"Vzz_1e21_V_per_m2": -15.3, "asymmetry": 0.38, "Vzz_axis": "towards a neighbouring Pt"}, "Ge": {"Vzz_1e21_V_per_m2": 5.0, "asymmetry": 0.26, "isotope": "73Ge", "quadrupole_coupling_size_MHz": 23.7, "highest_NQR_line_MHz": 3.93}}}, "structure": {"cell": {"a": 7.362, "b": 7.045, "c": 5.622}, "sites": [["Y", "4c", 0.0262, 0.25, 0.1429], ["Pt", "8d", 0.187, 0.0511, 0.5819], ["Ge", "4c", 0.3806, 0.25, 0.8596]], "relaxed_in": "r²SCAN", "starting_structure": "a calculated one, made by putting other elements into a structure from the Materials Project or the Crystallography Open Database and relaxing it with the learned potential PET-OMat"}, "ground_state": {"method": "r²SCAN", "program": "dft", "energy_above_hull_meV_per_atom": 0, "magnetic_order": "none"}, "notes_on_the_results": {"notes": ["By Löwdin's projections in the DFT code, Pt's d orbitals hold 9.02 electrons, and dxy + dx²−y² − (dxz + dyz)/2 − dz² is +0.10, with z along the axis of Vzz. These counts move charge from anions to cations, so they compare only between sites with like neighbours, and to about 0.03 electron. A positive imbalance makes Vzz more positive, but uneven p orbitals, which aren't counted, often outweigh it.", "The gradient at Pt is what is left of large parts that cancel.", "At Y and Ge, a coarser mesh of k-points may change the gradient by up to a quarter, or by 0.04 × 10²¹ V/m² where it is small."]}, "run_times": {"this_property": ["r²SCAN single point with electric field gradients (16 atoms, 672 k-points): 4.3 min on 4 vCPUs (Intel Xeon).", "r²SCAN single point with electric field gradients on a coarser k-mesh as a check (16 atoms, 300 k-points): 52 s on 4 vCPUs (Intel Xeon).", "r²SCAN single point (16 atoms, 300 k-points): 15 s on 16 vCPUs (AMD EPYC).", "Together these used 25 vCPU-minutes."]}}